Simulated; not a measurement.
{"formula": "Mg(NO3)2·2H2O", "space_group": "P2_1/c", "property": "Seebeck coefficient against doping and temperature", "of": {"carriers": "electrons"}, "method": {"name": "Boltzmann equation at a constant relaxation time, on HSE06's bands with spin–orbit coupling, as our own script fitted them to its levels and r²SCAN's", "program": "The DFT code and BoltzTraP2 26.3.1", "known_error": "In our only tests with gaps over 1 eV in r²SCAN, on three oxides and TiCoSb, whose gaps reach 2.2 eV, it fell short of all 14 measured coefficients, typically by a third. Our checks add no k-points between the lines that a note describes, so a value can occasionally be off by several times what they show, above all where many bands cross near an edge, as in a supercell."}, "notes": ["Each mass is that of one parabolic band with as many electrons and the same conductivity or Seebeck coefficient.", "The values without an axis are for grains of all orientations side by side. In so low a symmetry the axes are the conductivity's principal ones, which are found anew at each doping and temperature.", "While one sign of carrier conducts, the coefficient depends on how the relaxation time changes with energy, and not on its length. The second set of values has scattering in proportion to the density of states, which in doped crystals missed measurements by more, nearly always falling short, and sometimes had the wrong sign.", "Doping only moves the Fermi level in the static crystal's bands, which is crude at 10²¹ per cm³. Phonon drag and polarons are left out, and whether the crystal can be so doped or so heated isn't calculated.", "The remaining notes are on the crystal's structure and ground state.", "The gap in r²SCAN+rVV10 is typically 20 to 30% too narrow, by our tests."], "caution": "Some of these results are doubtful; see the notes after them.", "structure": {"cell": {"a": 5.682, "b": 5.862, "c": 8.504, "beta": 91.21}, "sites": [["Mg", "2a", 0, 0, 0], ["N", "4e", 0.2508, 0.1543, 0.3025], ["H", "4e", 0.3261, 0.7003, 0.0971], ["H", "4e", 0.3963, 0.7009, 0.4384], ["O", "4e", 0.0605, 0.1144, 0.2311], ["O", "4e", 0.2592, 0.7409, 0.4988], ["O", "4e", 0.2481, 0.2314, 0.9275], ["O", "4e", 0.4413, 0.0825, 0.2537]], "relaxed_in": "r²SCAN+rVV10", "starting_structure": "a calculated one from the Materials Project"}, "values": {"net_doping_per_cm3": [1e+18, 1e+19, 1e+20, 1e+21], "seebeck_coefficient_microvolt_per_K": {"300 K": [-683, -485, -290, -119], "600 K": [-763, -564, -367, -174], "900 K": [-795, -597, -398, -200]}, "seebeck_coefficient_with_scattering_by_density_of_states_microvolt_per_K": {"300 K": [-627, -429, -235, -72], "600 K": [-713, -515, -318, -130], "900 K": [-756, -558, -360, -165]}, "seebeck_coefficient_by_axis_microvolt_per_K": {"best conducting": {"300 K": [-684, -486, -292, -122], "600 K": [-764, -566, -368, -175], "900 K": [-794, -596, -397, -198]}, "second": {"300 K": [-681, -483, -287, -112], "600 K": [-756, -558, -360, -167], "900 K": [-790, -592, -393, -195]}, "third": {"300 K": [-684, -486, -291, -121], "600 K": [-769, -571, -373, -182], "900 K": [-810, -612, -414, -218]}}, "conductivity_over_relaxation_time_1e18_per_ohm_m_s": {"300 K": [0.0068, 0.068, 0.67, 6.1], "600 K": [0.0054, 0.054, 0.54, 4.9], "900 K": [0.0042, 0.042, 0.41, 3.8]}, "conductivity_over_relaxation_time_by_axis_1e18_per_ohm_m_s": {"best conducting": {"300 K": [0.011, 0.11, 1.1, 9.9], "600 K": [0.009, 0.089, 0.89, 8.2], "900 K": [0.0069, 0.069, 0.69, 6.3]}, "second": {"300 K": [0.0064, 0.064, 0.63, 5.6], "600 K": [0.0049, 0.049, 0.49, 4.3], "900 K": [0.0037, 0.037, 0.36, 3.3]}, "third": {"300 K": [0.0029, 0.029, 0.29, 2.6], "600 K": [0.0024, 0.024, 0.24, 2.2], "900 K": [0.0019, 0.019, 0.19, 1.8]}}, "fermi_level_above_the_conduction_band_bottom_eV": {"300 K": [-0.14, -0.08, -0.02, 0.07], "600 K": [-0.34, -0.22, -0.1, 0.03], "900 K": [-0.57, -0.39, -0.21, -0.02]}, "conductivity_mass_in_electron_masses": {"300 K": [4.2, 4.2, 4.2, 4.7], "600 K": [5.2, 5.2, 5.2, 5.7], "900 K": [6.7, 6.7, 6.8, 7.4]}, "seebeck_mass_in_electron_masses": {"300 K": [4.3, 4.4, 4.4, 4.4], "600 K": [4.0, 4.0, 4.0, 3.8], "900 K": [3.5, 3.5, 3.4, 3.2]}, "highest_power_factor_over_relaxation_time_1e10_W_per_m_K2_s": {"300 K": 8.8, "600 K": 15, "900 K": 15}, "doping_at_that_power_factor_per_cm3": {"300 K": 7e+20, "600 K": 9e+20, "900 K": 1e+21}, "seebeck_coefficient_at_that_power_factor_microvolt_per_K": {"300 K": -144, "600 K": -180, "900 K": -200}, "gap_of_these_bands_eV": 5.55}, "ground_state": {"method": "r²SCAN+rVV10", "program": "dft", "energy_above_hull_meV_per_atom": 0, "magnetic_order": "none"}, "notes_on_the_results": {"notes": ["The bands are r²SCAN's, corrected by a fit to HSE06's own levels at 38 k-points. Near the edges the fit misses a point that is left out of it by about 3 meV, on average.", "The bands have a gap of 5.55 eV, against a gap of 4.04 eV in r²SCAN with spin–orbit coupling.", "Within 0.3 eV of their bottom, the conduction bands have minima at Γ (one valley) and at the zone-boundary point k = (0, 0.5, 0.5) (one valley, 0.13 eV higher). Here k is in the reciprocal axes of the conventional cell. Valleys with a barrier of under 15 meV between them count as one. Where two bands cross, the interpolation can make the crossing look like a valley.", "The sums count the calculated bands' states within 1.2 eV of the band edges, with BoltzTraP2's limit on the Fermi function's argument (fd._FD_XMAX) set to 60. For the second set, our script finds the mean squared velocity at each energy in bins of 0.005 meV, on up to eight randomly shifted k-meshes.", "BoltzTraP2 interpolated the bands from 351 k-points that symmetry leaves distinct, and misses further points near the edges by about 1 meV. The crystal's lattice planes lie up to 8.5 Å apart, so each k-point near a band edge was put on a line of 12 across the zone, at right angles to those planes. As a check, the sums were repeated with lines of half as many, and with a Fourier series that is smoother from one line to the next, each time with other random shifts. That changes the given tables of Seebeck coefficients and conductivities by 2% or less, with a coefficient's size taken as at least 86 μV/K and at most 500.", "The highest power factor is sought among the dopings of 10¹⁷ to 10²¹ per cm³ that give the coefficient the carriers' own sign, and leave the Fermi level within 0.5 eV of the gap. At 900 K it is still rising at one of those limits."]}, "run_times": {"this_property": ["r²SCAN single point (30 atoms, 36 k-points): 12 s on 4 vCPUs (AMD EPYC).", "r²SCAN single point (30 atoms, 150 k-points): 9 s on 16 vCPUs (AMD EPYC).", "r²SCAN single point with band energies (30 atoms, 36 k-points, bands at 96 k-points): 10 s on 16 vCPUs (AMD EPYC).", "r²SCAN single point with band energies (30 atoms, 36 k-points, bands at 5 k-points): 12 s on 4 vCPUs (AMD EPYC).", "r²SCAN+SOC single point with band energies, 4 runs (30 atoms, 36 k-points): from 15 s (bands at 15 k-points) to 31 s (bands at 66 k-points) on 16 vCPUs (AMD EPYC), summing to 86 s.", "Gaussian-process model of a hybrid's correction to the bands, 3 runs: 1 to 2 s each on 4 vCPUs, summing to 4 s.", "HSE06+SOC single point with band energies, 3 runs (30 atoms, 18 k-points, light settings): from 1.8 min to 1.8 min (both of those: bands at 9 k-points) on 16 vCPUs (AMD EPYC), summing to 5.4 min.", "r²SCAN+SOC single point with band energies, 3 runs (30 atoms, 36 k-points): from 59 s (bands at 86 k-points) to 89 s (bands at 85 k-points) on 16 vCPUs (Intel Xeon), summing to 3.8 min.", "BoltzTraP2, band interpolation and Boltzmann transport, 3 runs (30 atoms, 16 bands): from 37 s (180 irreducible k-points) to 43 s (351 irreducible k-points) on 4 vCPUs (AMD EPYC), summing to 2.0 min.", "BoltzTraP2, band interpolation and search for valleys (30 atoms, 16 bands, 101 irreducible k-points): 5 s on 4 vCPUs (AMD EPYC).", "Together these used 3.1 vCPU-hours."]}}